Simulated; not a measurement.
{"material": "5 layers of BN, stacked as Ab Ca Ac Ba Ab", "series": ["5 layers of BN: the stacking changes"], "method": "Plane-wave PAW DFT in VASP, with static nuclei and a dipole correction, for a free-standing stack. It's relaxed in r²SCAN+rVV10 at 550 eV and 15×15 k-points, and again in each of rev-vdW-DF2, optB86b-vdW and LDA, on that method's own lattice. The lattice is the lone layer's. HSE06-D3(BJ) gives single points on the r²SCAN+rVV10 structures, at 450 eV and 12×12 k-points. Levels are generalised Kohn–Sham ones, on the mesh and the lines of symmetry, or for HSE06 on its mesh and at the main method's edges and valleys. Spin–orbit coupling is left out unless it's named, and starts with spin were tried in r²SCAN+rVV10. Each layer's type of structure is assumed, and it may never have been made in that form. The stacking is chosen, and keeps its threefold symmetry. It needn't be the lowest. The FFT grids are set by hand, so that compared runs share them, and VASP warns wherever one is under its accurate size.", "definitions": "A stacking's letters are its planes' sites from the bottom, with capitals for the anions and a space between layers. Two layers are parallel if the sites run the same way from the first plane of each to its second. The binding energy is against the layers alone on the same lattice, per area of one interface, and a spacing is between the facing planes of atoms. The potential's step is the electrostatic potential in the vacuum above less that below, and so is positive where the dipole points up. An electron's vacuum level is that much higher below than above. The polarisation is the dipole per area, which is ε₀ times the step. The moved electrons are those that cross the middle of a gap as the layers are put together.", "known_errors": ["Against measurements, r²SCAN+rVV10's mean absolute error, as a share of their mean, is 16% for the steps of BN's and four dichalcogenides' parallel stacks of 2 to 6 layers (chiefly Wang et al., arXiv:2108.07659, and Cao et al., arXiv:2407.20303; 14 values, mostly too low; 18% in changes between like cases, with 13 of 16 the right way; mark met); 0.3% for hexagonal layers' lattice constants, against their bulk crystals' (11 values, mostly too high; 2.2% in changes between like cases, with 53 of 53 the right way; mark met); 1.6% for the distances between layers' middles, against their bulk crystals' (13 values, mostly too high; 3.4% in changes between like cases, with 67 of 67 the right way; mark met). The marks are our own, and were set beforehand.", "r²SCAN+rVV10's steps are 10% off measured ones in bilayers and 20% in thicker stacks, for BN and dichalcogenides. It puts MoS₂'s above those of WS₂, MoSe₂ and WSe₂, where the one study of all four puts it lowest.", "The LDA has no long-range dispersion. Its binding energies in an early sample of bilayers differ from r²SCAN+rVV10's by 34% (144 cases, mostly below, and 50% at worst).", "Band edges and gaps weren't checked against measurements. These methods' gaps, HSE06's included, are usually under a free layer's quasiparticle gap."], "layers": [{"layer": "BN", "structure": "a flat honeycomb", "r²SCAN+rVV10": {"own_lattice_constant_A": 2.498, "strain_percent": 0.0, "size_of_its_own_step_V": 0.0}}], "each_layer_against_the_one_below": ["parallel", "antiparallel", "parallel", "antiparallel"], "lattice_constant_A": {"r²SCAN+rVV10": 2.498, "rev-vdW-DF2": 2.509, "optB86b-vdW": 2.51, "LDA": 2.489}, "binding_energy_meV_per_A2": {"r²SCAN+rVV10": 21.44, "LDA": 10.16}, "spacings_from_the_bottom_A": {"r²SCAN+rVV10": [3.275, 3.273, 3.262, 3.285], "rev-vdW-DF2": [3.269, 3.275, 3.259, 3.285], "optB86b-vdW": [3.255, 3.263, 3.248, 3.271], "LDA": [3.223, 3.254, 3.229, 3.247]}, "potential's_step_mV": {"r²SCAN+rVV10": -245.9, "rev-vdW-DF2": -281.4, "optB86b-vdW": -290.8, "LDA": -301.7, "HSE06-D3(BJ)": -233.2}, "methods_agree_on_its_sign": "yes", "polarisation_pC_per_m": {"r²SCAN+rVV10": -2.177, "rev-vdW-DF2": -2.492, "optB86b-vdW": -2.575, "LDA": -2.671, "HSE06-D3(BJ)": -2.065}, "rise_of_the_mean_potential_at_the_atoms_from_each_layer_to_the_next_mV": {"r²SCAN+rVV10": [-91.2, -2.8, -122.5, -27.0], "rev-vdW-DF2": [-105.1, -5.2, -138.0, -30.8], "rev-vdW-DF2 with spin–orbit coupling": [-105.1, -5.2, -138.0, -30.8], "optB86b-vdW": [-114.6, -5.9, -141.8, -26.0], "LDA": [-129.4, -6.9, -143.3, -19.6], "HSE06": [-89.1, -3.8, -115.1, -23.2]}, "electrons_moved_up_across_each_gap_1e12_per_cm2": {"r²SCAN+rVV10": [2.97, -0.02, 3.25, 0.14]}, "gap_eV": {"r²SCAN+rVV10": 4.747, "rev-vdW-DF2": 4.109, "rev-vdW-DF2 with spin–orbit coupling": 4.109, "optB86b-vdW": 4.12, "LDA": 3.978, "HSE06": 5.485}, "valence_and_conduction_edges_against_the_vacuum_above_eV": {"r²SCAN+rVV10": [-6.095, -1.348], "rev-vdW-DF2": [-6.04, -1.931], "rev-vdW-DF2 with spin–orbit coupling": [-6.04, -1.931], "optB86b-vdW": [-6.009, -1.889], "LDA": [-6.134, -2.156], "HSE06": [-6.625, -1.141]}, "their_places": {"r²SCAN+rVV10": ["0.95 of the way from Γ to K, with 0%, 0%, 1%, 38% and 62% on the layers from the bottom", "M, with 12%, 36%, 34%, 16% and 3% on the layers from the bottom"], "rev-vdW-DF2 with spin–orbit coupling": ["0.95 of the way from Γ to K, with 0%, 0%, 0%, 36% and 63% on the layers from the bottom", "M, with 14%, 37%, 33%, 14% and 2% on the layers from the bottom"], "HSE06": ["0.95 of the way from Γ to K, with 0%, 0%, 1%, 38% and 61% on the layers from the bottom", "M, with 12%, 36%, 33%, 16% and 3% on the layers from the bottom"]}, "r²SCAN+rVV10_structure": {"cell_A": [[2.1632, -1.2489, 0.0], [2.1632, 1.2489, 0.0], [0.0, 0.0, 27.0]], "fractional_positions": {"N": "0.0000 0.0000 0.2576; 0.6667 0.6667 0.3789; 0.0000 0.0000 0.5001; 0.3333 0.3333 0.6209; 0.0000 0.0000 0.7426", "B": "0.3333 0.3333 0.2576; 0.0000 0.0000 0.3789; 0.6667 0.6667 0.5001; 0.0000 0.0000 0.6209; 0.3333 0.3333 0.7425"}}, "run_times": ["r²SCAN+rVV10 relaxation in VASP, 3 runs (2 atoms): 38 to 86 s each on 8 vCPUs (AMD EPYC).", "r²SCAN+rVV10 relaxation in VASP (10 atoms): 520 s on 16 vCPUs (AMD EPYC).", "r²SCAN+rVV10 single point and bands in VASP (10 atoms): 152 s on 32 vCPUs (AMD EPYC).", "rev-vdW-DF2 relaxation in VASP, 3 runs (2 to 10 atoms): 40 to 503 s each on 8 vCPUs (AMD EPYC).", "rev-vdW-DF2 single point and bands in VASP (10 atoms): 99 s on 16 vCPUs (AMD EPYC).", "rev-vdW-DF2 single point and bands with spin–orbit coupling in VASP (10 atoms): 345 s on 32 vCPUs (AMD EPYC).", "optB86b-vdW relaxation in VASP, 3 runs (2 to 10 atoms): 53 to 357 s each on 8 vCPUs (AMD EPYC).", "optB86b-vdW single point and bands in VASP (10 atoms): 166 s on 16 vCPUs (AMD EPYC).", "LDA relaxation in VASP, 3 runs (2 to 10 atoms): 17 to 312 s each on 8 vCPUs (AMD EPYC).", "LDA single point and bands in VASP (10 atoms): 67 s on 16 vCPUs (AMD EPYC).", "r²SCAN+rVV10 single points with spin in VASP (10 atoms): 504 s on 16 vCPUs (AMD EPYC).", "r²SCAN+rVV10 single points of the layers, together and alone, in VASP (10 atoms): 385 s on 16 vCPUs (Intel Xeon).", "HSE06-D3(BJ) single point in VASP (10 atoms): 660 s on 32 vCPUs (AMD EPYC)."]}